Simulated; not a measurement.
{"formula": "Ca3ZnON2", "space_group": "P4/mmm", "property": "phonon spectrum", "method": {"name": "harmonic phonons by finite displacements in r²SCAN", "program": "The DFT code for the forces and phonopy 4.13 for the interpolation, with our own scripts for the force constants and sums", "known_error": "In our tests of r²SCAN on insulators without moments, the highest optical frequency at Γ, without any longitudinal shift, was typically 1.3% from the measured one (91 crystals) and the entropy at 298 K 1.2% (62), with nine in ten within about 6 and 4%, but one soft polar mode was 30% too low."}, "notes": ["The force constants are from frozen waves at 7 distinct wavevectors, on a superlattice that is at least 9 Å across.", "The LO–TO splitting is from Born charges and ε∞ found by perturbation theory with r²SCAN.", "The optical frequencies at Γ are without the shift of the longitudinal modes.", "On a superlattice under 10 Å across the displacements may be off by 5% or more, since it has few of the long waves on which they rest.", "The sums over the modes are given whether or not the crystal survives to each temperature, and leave out anharmonicity and thermal expansion.", "An instability between the calculated wavevectors could be missed, as could a weak one to a uniform strain.", "The Debye temperature is that of a Debye spectrum with the same mean frequency, and can lie far from the usual one, which rests on the sound waves.", "The dispersion's lines are in the reciprocal axes of the conventional cell, and run from Γ up to the wave that doubles the primitive cell. A point with * is interpolated, which is least sure for the lowest branches, and can make a real mode imaginary. At ζ = 0 the longitudinal modes have their shift for that direction. On a superlattice under 10 Å across, a low mode with * can be off by half or more, as one was in our test of HfVGe."], "values": {"has_imaginary_modes": false, "highest_frequency_cm-1": 767, "optical_frequencies_at_gamma_cm-1": [131, 131, 144, 144, 198, 198, 201, 222, 222, 272, 285, 287, 287, 321, 321, 445, 685, 699], "highest_longitudinal_frequency_at_gamma_cm-1": 767, "frequencies_at_zone_boundary_cm-1": {"Z": [56, 56, 82, 82, 143, 154, 184, 184, 184, 184, 221, 221, 284, 286, 286, 304, 321, 321, 539, 690, 767], "R": [111, 134, 142, 149, 175, 180, 186, 187, 228, 247, 263, 290, 317, 332, 337, 364, 400, 447, 480, 632, 688], "M": [111, 120, 120, 187, 196, 196, 208, 241, 241, 254, 254, 254, 325, 325, 362, 362, 390, 390, 429, 622, 645], "X": [119, 132, 144, 151, 177, 179, 183, 198, 202, 248, 274, 290, 298, 330, 332, 388, 391, 458, 475, 647, 663], "A": [126, 126, 147, 192, 192, 204, 212, 236, 236, 238, 257, 257, 318, 318, 372, 372, 385, 385, 432, 604, 666]}, "dispersion_cm-1": {"(ζ, 0, 0)": {"ζ = 0": [0, 0, 0, 131, 131, 144, 149, 198, 199, 201, 222, 250, 272, 285, 287, 287, 321, 445, 487, 685, 698], "ζ = 1/8*": [39, 46, 79, 140, 144, 155, 156, 197, 204, 209, 226, 263, 274, 287, 290, 315, 323, 448, 485, 679, 694], "ζ = 1/4*": [84, 87, 119, 144, 158, 167, 177, 192, 228, 231, 235, 265, 294, 295, 325, 328, 354, 457, 478, 666, 683], "ζ = 3/8*": [119, 121, 126, 146, 167, 176, 184, 197, 221, 244, 258, 286, 293, 321, 332, 369, 380, 467, 469, 653, 670], "ζ = 1/2": [119, 132, 144, 151, 177, 179, 183, 198, 202, 248, 274, 290, 298, 330, 332, 388, 391, 458, 475, 647, 663]}, "(ζ, ζ, 0)": {"ζ = 0": [0, 0, 0, 131, 131, 144, 149, 198, 199, 201, 222, 250, 272, 285, 287, 287, 321, 445, 487, 685, 698], "ζ = 1/8*": [55, 67, 103, 151, 154, 157, 163, 203, 206, 208, 240, 266, 268, 299, 299, 327, 332, 450, 477, 674, 690], "ζ = 1/4*": [105, 106, 128, 168, 174, 176, 213, 221, 223, 224, 257, 278, 281, 327, 337, 358, 365, 448, 455, 653, 671], "ζ = 3/8*": [118, 120, 126, 186, 188, 191, 204, 235, 243, 244, 260, 266, 314, 336, 352, 370, 381, 409, 440, 631, 652], "ζ = 1/2": [111, 120, 120, 187, 196, 196, 208, 241, 241, 254, 254, 254, 325, 325, 362, 362, 390, 390, 429, 622, 645]}, "(0, 0, ζ)": {"ζ = 0": [0, 0, 0, 131, 131, 144, 144, 198, 198, 222, 222, 242, 272, 285, 287, 287, 321, 321, 546, 685, 767], "ζ = 1/8*": [16, 16, 40, 121, 121, 153, 153, 197, 197, 222, 222, 230, 279, 287, 287, 287, 321, 321, 545, 686, 767], "ζ = 1/4*": [32, 32, 78, 106, 106, 165, 165, 194, 194, 207, 221, 221, 283, 287, 287, 295, 321, 321, 542, 687, 767], "ζ = 3/8*": [48, 48, 91, 91, 115, 175, 175, 180, 190, 190, 221, 221, 284, 286, 286, 302, 321, 321, 540, 689, 767], "ζ = 1/2": [56, 56, 82, 82, 143, 154, 184, 184, 184, 184, 221, 221, 284, 286, 286, 304, 321, 321, 539, 690, 767]}}, "density_of_states": {"bin_width_cm-1": 40, "percent_of_modes": [0, 1, 6, 11, 15, 12, 11, 9, 9, 7, 3, 4, 2, 0, 0, 2, 4, 2, 0, 0]}, "mean_frequency_cm-1": 292, "mean_frequency_by_element_cm-1": {"Ca": 223, "Zn": 186, "O": 325, "N": 433}, "debye_temperature_of_the_mean_frequency_K": 561, "widest_gap_cm-1": 58, "branch_groups": [{"branches": 19, "range_cm-1": [0, 546], "kinetic_energy_percent": {"Ca": 47, "N": 23, "O": 16, "Zn": 14}}, {"branches": 2, "range_cm-1": [604, 767], "kinetic_energy_percent": {"N": 86, "Zn": 13}}], "zero_point_energy_meV_per_atom": 54.4, "vibrational_free_energy_meV_per_atom": {"50 K": 54, "100 K": 53, "200 K": 43, "298 K": 24, "600 K": -72, "1000 K": -257}, "vibrational_entropy_J_per_K_mol_atoms": {"50 K": 1.0, "100 K": 5.0, "200 K": 14.4, "298 K": 22.1, "600 K": 37.8, "1000 K": 50.2}, "isochoric_heat_capacity_J_per_K_mol_atoms": {"50 K": 2.8, "100 K": 9.5, "200 K": 17.5, "298 K": 20.8, "600 K": 23.7, "1000 K": 24.5}, "isochoric_specific_heat_at_298_K_J_per_g_K": 0.633, "mean_on_site_force_constant_N_per_m": {"Ca": 130, "Zn": 230, "O": 110, "N": 177}, "rms_displacement_along_one_axis_at_298_K_Å": {"Ca": 0.077, "Zn": 0.084, "O": 0.087, "N": 0.082}, "rms_displacement_along_one_axis_at_0_K_Å": {"Ca": 0.046, "Zn": 0.043, "O": 0.061, "N": 0.058}, "rms_displacement_by_axis_at_298_K_Å": {"Ca": {"c": 0.075, "perpendicular to c": 0.078}, "Zn": {"c": 0.072, "perpendicular to c": 0.089}, "O": {"c": 0.075, "perpendicular to c": 0.093}, "N": {"c": 0.08, "perpendicular to c": 0.083}}}, "structure": {"cell": {"a": 3.526, "c": 8.598}, "sites": [["Ca", "1a", 0, 0, 0], ["Ca", "2h", 0.5, 0.5, 0.266], ["Zn", "1b", 0, 0, 0.5], ["O", "1c", 0.5, 0.5, 0], ["N", "2g", 0, 0, 0.2879]], "relaxed_in": "r²SCAN", "starting_structure": "a calculated one from the Alexandria database"}, "ground_state": {"method": "r²SCAN", "program": "dft", "energy_above_hull_meV_per_atom": 11, "magnetic_order": "none"}, "notes_on_the_results": {"notes": ["The zone's boundary is listed only where a wave doubles the cell. The softest mode there has 73% of its kinetic energy on Ca, 16% on N and 11% on O, and moves the atoms mostly perpendicular to c.", "The remaining notes are on the crystal's structure and ground state.", "At its size, the gap in r²SCAN is typically 20 to 40% too narrow, by our tests, and can be under half the real one."]}, "run_times": {"this_property": ["r²SCAN single point (7 atoms, 576 k-points): 11 s on 4 vCPUs (AMD EPYC).", "r²SCAN single point, 34 runs: from 9 s (7 atoms, 576 k-points) to 42 s (28 atoms, 144 k-points) on 16 vCPUs (AMD EPYC), summing to 12 min.", "r²SCAN DFPT permittivity and Born charges with their ground state (7 atoms, 128 k-points, further k-points of its own for the field's response): 23 s on 4 vCPUs (AMD EPYC).", "phonopy, phonon spectrum and thermal properties from given force constants (7 atoms): 2 s on 4 vCPUs (AMD EPYC).", "phonopy, phonon density of states from given force constants (7 atoms): 2 s on 4 vCPUs (AMD EPYC).", "phonopy, phonon dispersion from given force constants (7 atoms): 2 s on 4 vCPUs (AMD EPYC).", "Together these used 3.3 vCPU-hours."]}}